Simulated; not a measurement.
{"formula": "La3RhC4", "space_group": "C2/m", "property": "plasma frequency and Fermi velocity", "method": {"name": "r²SCAN", "program": "The DFT code and BoltzTraP2 26.3.1", "known_error": "In our tests on 28 metals, its plasma frequencies missed the measured ones by 13% in the median and were mostly too high, most of all in the magnets Fe and FeSn, at 1.7 and 2.6 times the measured."}, "notes": ["BoltzTraP2 interpolated the bands from 3302 irreducible k-points. The sums over the Fermi surface are at 300 K, without spin–orbit coupling. The plasma frequency is Drude's, unscreened. All electrons are taken to have one mean free path λ, which isn't calculated. Correlations that make electrons heavier are left out."], "structure": {"cell": {"a": 17.053, "b": 3.858, "c": 4.386, "beta": 98.29}, "sites": [["La", "2a", 0, 0, 0], ["La", "4i", 0.1761, 0, 0.7178], ["Rh", "2d", 0, 0.5, 0.5], ["C", "4i", 0.3291, 0, 0.7728], ["C", "4i", 0.3982, 0, 0.6698]], "relaxed_in": "r²SCAN", "starting_structure": "a calculated one from the Open Quantum Materials Database"}, "values": {"plasma_frequency_eV": 2.11, "rms_fermi_velocity_1e5_m_per_s": 3.76, "resistivity_times_mean_free_path_1e-16_ohm_m2": 44.2, "lowest_plasma_frequency_eV": 1.79, "highest_plasma_frequency_eV": 2.59, "resistivity_times_mean_free_path_along_best_axis_1e-16_ohm_m2": 30.2, "resistivity_times_mean_free_path_along_worst_axis_1e-16_ohm_m2": 63.8}, "ground_state": {"method": "r²SCAN", "program": "dft", "energy_above_hull_meV_per_atom": 34, "magnetic_order": "none"}, "notes_on_the_results": {"notes": ["The plasma frequency is 2.59 eV at 10° from [10−1], 1.86 along b and 1.79 at 24° from the normal to the ab plane, with a root mean square of 2.11. On their own k-mesh, these sums have 0.22 states per eV and atom at the Fermi level.", "The resistivity times λ is 30.2 × 10⁻¹⁶ Ω m² at 15° from [10−1], 52.1 along b and 63.8 at 29° from the normal to the ab plane, with a harmonic mean of 44.2."]}, "run_times": {"this_property": ["r²SCAN single point with band energies, 8 runs (8 atoms, 320 k-points): from 7 s (bands at 146 k-points) to 27 s (bands at 1,651 k-points) on 16 vCPUs (AMD EPYC), summing to 2.1 min.", "BoltzTraP2, band interpolation and Boltzmann transport, 3 runs (8 atoms, 4 bands): from 3 s (146 irreducible k-points) to 5 s (1,074 irreducible k-points) on 4 vCPUs (AMD EPYC), summing to 11 s.", "BoltzTraP2, band interpolation and Boltzmann transport (8 atoms, 4 bands, 3,302 irreducible k-points): 45 s on 32 vCPUs (AMD EPYC).", "Together these used 58 vCPU-minutes."]}}